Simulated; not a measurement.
{"formula": "TiVC2", "space_group": "R-3m", "property": "plasma frequency and Fermi velocity", "method": {"name": "r²SCAN", "program": "The DFT code and BoltzTraP2 26.3.1", "known_error": "In our tests on 28 metals, its plasma frequencies missed the measured ones by 13% in the median and were mostly too high, most of all in the magnets Fe and FeSn, at 1.7 and 2.6 times the measured."}, "notes": ["BoltzTraP2 interpolated the bands from 512 irreducible k-points. The sums over the Fermi surface are at 300 K, without spin–orbit coupling. The plasma frequency is Drude's, unscreened. All electrons are taken to have one mean free path λ, which isn't calculated. Correlations that make electrons heavier are left out."], "values": {"plasma_frequency_eV": 4.84, "rms_fermi_velocity_1e5_m_per_s": 4.65, "resistivity_times_mean_free_path_1e-16_ohm_m2": 10.4, "lowest_plasma_frequency_eV": 4.78, "highest_plasma_frequency_eV": 4.95, "resistivity_times_mean_free_path_along_best_axis_1e-16_ohm_m2": 9.77, "resistivity_times_mean_free_path_along_worst_axis_1e-16_ohm_m2": 10.8}, "structure": {"cell": {"a": 2.989, "c": 14.685}, "sites": [["Ti", "3a", 0, 0, 0], ["V", "3b", 0, 0, 0.5], ["C", "6c", 0, 0, 0.2469]], "relaxed_in": "r²SCAN", "starting_structure": "a calculated one from the Materials Project"}, "ground_state": {"method": "r²SCAN", "program": "dft", "energy_above_hull_meV_per_atom": 25, "magnetic_order": "none"}, "notes_on_the_results": {"notes": ["The plasma frequency is 4.78 eV in the ab plane and 4.95 along c, with a root mean square of 4.84.", "The resistivity times λ is 10.8 × 10⁻¹⁶ Ω m² in the ab plane and 9.77 along c, with a harmonic mean of 10.4."]}, "run_times": {"this_property": ["r²SCAN single point with band energies, 3 runs (4 atoms, 1,323 k-points): from 7 s (bands at 213 k-points) to 8 s (bands at 320 k-points) on 4 vCPUs (AMD EPYC), summing to 22 s.", "BoltzTraP2, band interpolation and Boltzmann transport, 2 runs (4 atoms, 5 bands): 7 s (512 irreducible k-points) and 9 s (213 irreducible k-points) on 4 vCPUs (Intel Xeon).", "Together these used 2.5 vCPU-minutes."]}}